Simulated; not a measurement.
{"material": "amorphous SiO₂/largely crystalline HfO₂ with an oxide layer of 75% Dy and 25% Sc", "family": "dipole layers between amorphous silica and largely crystalline hafnia", "design": {"dopant": "Sc", "codopant": "Dy", "share": 75}, "added_cations_1e14_per_cm2": {"Dy": 5.44, "Sc": 1.81}, "method": "Learned potentials made this structure. NEP89 quenched the two films, and PET-MAD relaxed them, and then, with every mass set to 25 u, melted the middle of the stack at 5000 K, held it at 3200 K for 4.5 ps, cooled it to 1400 K in 9 ps and then to 100 K, and relaxed it. r²SCAN in our DFT code at 500 eV (PAW, Γ point, dipole correction) then relaxed it for up to 12 steps, towards 0.12 eV/Å. Atoms tagged 0 stayed where the potentials put them, and those tagged 2 moved as one body. The undoped stacks' and crystalline oxides' values were calculated beforehand in our DFT code, with the same PAW files. A threshold shift is the vacuum step of a blank, which is the same stack with a layer of HfO₂, less this stack's. The learned potential is poor for open 4f shells, so it melted Y in place of Dy, and only the DFT relaxation tells the two apart. There Dy is trivalent, with its 4f electrons held in the core, so their levels are left out of the gap.", "check_against_measurements": "This method missed its check: for six elements, differences between mean shifts were 0.32 V off, where 0.25 was allowed and predicting no change gives 0.44. That supports a large change's direction, and not its size. The other quantities are unchecked. Measured with Dy alone, in other stacks: about −0.25 V from a 1 nm cap, of which an unknown share reached the interface (Van Elshocht et al., Journal of Vacuum Science and Technology B 27, 209, 2009). Measured with Sc alone, in other stacks: −0.05 V for a whole film of its oxide, with fixed charge taken out (Adachi et al., ECS Transactions 11(4), 157, 2007).", "limits": "There is no silicon channel, gate metal or fixed charge, and the layer was put at the interface by hand. The potentials have no explicit long-range electrostatics. PET-MAD's energies favour large dipoles more than r²SCAN's do, so it probably exaggerates differences between layers. The slab's free faces can set its gap. The melt's height is fixed by an assumed volume for each oxide, which the added thickness mostly repeats.", "note": "This is one small glass. Its step scatters from glass to glass by 0.6 to 1.2 V, depending on the layer, so only the mean of many is a prediction. A state's shares are as our DFT code divides it among the atoms, and another division would give other shares.", "caution": "Some of these results are doubtful; see the notes after them.", "zero_of_the_shifts": "The blank only adds HfO₂ to HfO₂, which should shift nothing, yet its vacuum step lies 0.26 ± 0.05 V from that of the stack with no layer, for an unknown cause. So the zero of these shifts is unsure by about that much, and those from the blank were mostly more negative than the measured ones.", "threshold_shift_of_all_cells_V": {"mean": -0.432, "standard_error": 0.078, "cells": 127, "mean_from_the_stack_with_no_layer": -0.169}, "r2SCAN": {"vacuum_step_hafnia_less_silica_eV": -1.098, "slab_gap_eV": 4.194, "highest_filled_state_shares": {"O": 0.95, "Si": 0.0, "Hf": 0.04, "Dy": 0.01, "Sc": 0.0}, "lowest_empty_state_shares": {"O": 0.41, "Si": 0.0, "Hf": 0.59, "Dy": 0.0, "Sc": 0.0}, "threshold_shift_V": 0.091, "largest_force_left_eV_per_angstrom": 0.115, "dopants": {"Dy": {"effective_coordination_number": 5.41, "oxygen_bond_angstrom": 2.264, "share_of_its_oxygens_on_Si": 0.08, "share_of_its_oxygens_on_Hf": 1.0}, "Sc": {"effective_coordination_number": 4.76, "oxygen_bond_angstrom": 2.055, "share_of_its_oxygens_on_Si": 0.67, "share_of_its_oxygens_on_Hf": 0.56}}, "Si_O_Si_bridges": 42, "oxygens_on_one_Si": 12, "O_O_bonds": 0}, "structure_from_the_learned_potentials": {"cell_angstrom": [10.5, 10.5, 29.0], "elements": "O Si O Si O O O O O O Si O Si O O O O Si O Si O O O Si O O Si O O O O Si Si Si O O Si O Si O O O O O O O Si Si Si O Si O Si Si O Si O O O O Si O Si Si O O O O O O Si O O Hf O O Hf Hf Hf Hf O Hf O O Hf O Hf Hf Hf Hf O Hf O O O Hf O O Hf Hf O O O O O O O O O O O Hf Hf O O O O O Hf O Hf Hf O Hf Hf O O O Hf O O O O O O O Hf O O O O O O O O Dy O O O O Sc Sc O O O Dy Dy Dy O O Dy Dy O O", "tags": "01110011101001001010010001100110000011100011000111010000011110111111101121121222211212222111122112211222212212121121222121121112222112111112121111111111111111111111", "positions_angstrom": [[3.092, 1.121, 7.526], [1.131, 8.992, 10.472], [5.404, 5.409, 9.585], [6.98, 10.42, 10.603], [2.183, 6.984, 5.734], [3.866, 6.94, 7.775], [9.625, 2.7, 10.357], [0.177, 7.636, 10.187], [1.609, 2.351, 9.38], [9.058, 6.115, 8.444], [5.342, 2.124, 14.823], [5.565, 9.463, 7.367], [1.804, 0.98, 8.491], [0.502, 4.871, 9.772], [3.583, 2.873, 5.712], [0.832, 9.074, 6.373], [9.481, 8.325, 13.334], [8.568, 6.41, 6.933], [1.702, 10.077, 9.359], [7.041, 9.083, 7.929], [3.903, 4.361, 8.008], [6.812, 6.352, 17.556], [1.005, 6.893, 8.046], [4.42, 4.039, 6.494], [9.868, 6.897, 6.044], [7.982, 9.871, 11.723], [4.873, 1.744, 11.923], [9.535, 0.22, 5.365], [8.294, 2.97, 7.994], [9.529, 0.508, 13.383], [7.572, 1.241, 9.866], [8.001, 0.454, 5.898], [0.483, 0.132, 6.1], [3.167, 1.306, 5.92], [6.786, 10.088, 5.16], [8.024, 4.979, 6.31], [3.383, 7.162, 11.425], [8.843, 4.158, 13.565], [5.824, 4.311, 10.716], [7.524, 7.674, 7.175], [7.779, 2.079, 5.719], [0.487, 0.898, 7.546], [6.918, 9.186, 9.529], [0.155, 9.851, 11.431], [7.997, 10.326, 7.427], [5.934, 3.531, 6.701], [3.774, 6.914, 6.13], [8.171, 2.702, 9.584], [0.68, 3.318, 10.304], [8.885, 6.148, 15.392], [7.532, 3.424, 6.643], [5.644, 5.027, 12.153], [3.947, 5.738, 8.882], [5.308, 9.598, 5.77], [4.627, 8.132, 5.419], [0.841, 7.464, 6.522], [4.285, 0.281, 5.353], [5.591, 0.406, 11.286], [3.385, 1.474, 12.419], [2.482, 8.478, 11.2], [9.397, 9.644, 12.458], [4.343, 5.45, 5.666], [0.023, 6.334, 9.189], [6.003, 6.587, 12.499], [7.349, 3.855, 10.358], [3.002, 6.448, 12.81], [1.021, 3.157, 11.876], [3.04, 6.16, 10.152], [4.851, 0.326, 17.822], [1.712, 0.873, 5.288], [1.896, 5.806, 13.783], [4.962, 2.935, 10.792], [3.787, 3.129, 21.834], [9.08, 6.297, 13.447], [0.48, 5.872, 13.062], [8.988, 8.375, 23.788], [10.362, 0.519, 15.233], [10.285, 3.124, 23.416], [2.373, 8.377, 22.316], [5.037, 3.125, 23.418], [6.508, 10.125, 22.026], [3.613, 0.08, 16.209], [1.918, 0.574, 15.109], [9.037, 6.624, 21.83], [9.374, 0.018, 19.686], [8.988, 1.377, 23.788], [10.284, 6.624, 23.416], [10.286, 10.124, 23.417], [7.622, 1.375, 22.313], [9.928, 6.992, 19.896], [2.487, 8.217, 20.202], [3.403, 6.558, 19.605], [2.868, 1.633, 20.054], [9.037, 10.123, 21.831], [3.739, 8.378, 23.792], [6.163, 4.247, 17.401], [8.428, 9.911, 18.125], [3.738, 4.881, 23.792], [2.372, 4.878, 22.317], [6.518, 6.651, 19.502], [6.711, 8.781, 16.26], [0.929, 4.875, 23.838], [3.738, 1.378, 23.791], [8.988, 4.876, 23.789], [1.26, 6.627, 22.027], [10.238, 7.043, 17.97], [9.038, 3.125, 21.83], [6.181, 8.374, 23.836], [10.18, 1.837, 19.212], [6.51, 3.124, 22.028], [0.911, 3.982, 16.86], [5.036, 10.124, 23.417], [2.75, 4.71, 16.353], [4.764, 5.351, 16.295], [6.18, 1.374, 23.839], [8.162, 3.865, 17.687], [1.259, 3.125, 22.029], [1.259, 10.127, 22.028], [7.623, 4.875, 22.313], [7.88, 1.394, 20.232], [2.372, 1.376, 22.317], [8.611, 3.306, 19.608], [8.016, 7.87, 20.005], [7.622, 8.375, 22.313], [5.37, 7.368, 15.906], [2.595, 4.738, 20.234], [2.35, 9.908, 17.679], [3.787, 10.126, 21.833], [5.036, 6.624, 23.416], [6.508, 6.624, 22.026], [3.788, 6.628, 21.832], [7.547, 4.962, 20.232], [5.477, 0.542, 15.218], [0.93, 8.375, 23.84], [3.319, 3.472, 17.96], [4.971, 7.894, 19.348], [4.228, 3.221, 19.714], [5.031, 5.185, 19.324], [10.472, 8.848, 20.004], [0.93, 1.374, 23.84], [10.16, 4.691, 19.708], [6.18, 4.874, 23.838], [3.8, 8.588, 15.887], [0.282, 2.487, 14.417], [4.968, 7.493, 11.58], [9.44, 3.813, 15.806], [5.719, 2.29, 13.25], [10.314, 9.164, 15.986], [1.934, 6.453, 15.29], [7.569, 6.713, 12.192], [9.732, 2.665, 12.746], [2.268, 2.317, 13.806], [8.955, 1.512, 16.171], [2.434, 4.331, 14.265], [5.764, 6.93, 14.069], [6.923, 0.51, 16.971], [1.533, 8.021, 16.848], [1.228, 3.351, 18.968], [3.792, 2.414, 15.278], [2.631, 6.288, 17.808], [8.654, 7.913, 16.75], [3.619, 10.028, 19.454], [6.337, 2.923, 15.855], [5.951, 2.818, 18.809]]}, "structure_after_r2SCAN": {"cell_angstrom": [10.5, 10.5, 29.0], "elements": "O Si O Si O O O O O O Si O Si O O O O Si O Si O O O Si O O Si O O O O Si Si Si O O Si O Si O O O O O O O Si Si Si O Si O Si Si O Si O O O O Si O Si Si O O O O O O Si O O Hf O O Hf Hf Hf Hf O Hf O O Hf O Hf Hf Hf Hf O Hf O O O Hf O O Hf Hf O O O O O O O O O O O Hf Hf O O O O O Hf O Hf Hf O Hf Hf O O O Hf O O O O O O O Hf O O O O O O O O Dy O O O O Sc Sc O O O Dy Dy Dy O O Dy Dy O O", "tags": "01110011101001001010010001100110000011100011000111010000011110111111101121121222211212222111122112211222212212121121222121121112222112111112121111111111111111111111", "positions_angstrom": [[3.092, 1.121, 7.526], [1.064, 9.005, 10.492], [5.446, 5.469, 9.514], [6.986, 10.445, 10.59], [2.183, 6.984, 5.734], [3.866, 6.94, 7.775], [9.671, 2.727, 10.305], [0.12, 7.658, 10.166], [1.638, 2.387, 9.322], [9.058, 6.115, 8.444], [5.51, 2.34, 14.61], [5.565, 9.463, 7.367], [1.804, 0.98, 8.491], [0.517, 4.901, 9.741], [3.583, 2.873, 5.712], [0.832, 9.074, 6.373], [9.238, 8.403, 13.513], [8.568, 6.41, 6.933], [1.608, 10.123, 9.403], [7.041, 9.083, 7.929], [3.903, 4.361, 8.008], [6.954, 6.621, 17.274], [1.005, 6.893, 8.046], [4.42, 4.039, 6.494], [9.868, 6.897, 6.044], [7.927, 9.936, 11.781], [4.922, 1.828, 11.784], [9.535, 0.22, 5.365], [8.294, 2.97, 7.994], [9.542, 0.592, 13.4], [7.63, 1.259, 9.888], [8.001, 0.454, 5.898], [0.483, 0.132, 6.1], [3.167, 1.306, 5.92], [6.786, 10.088, 5.16], [8.024, 4.979, 6.31], [3.418, 7.24, 11.353], [8.902, 4.238, 13.329], [5.866, 4.385, 10.655], [7.524, 7.674, 7.175], [7.779, 2.079, 5.719], [0.487, 0.898, 7.546], [6.959, 9.203, 9.529], [0.094, 9.757, 11.542], [7.997, 10.326, 7.427], [5.934, 3.531, 6.701], [3.774, 6.914, 6.13], [8.194, 2.722, 9.582], [0.722, 3.354, 10.246], [8.894, 6.161, 15.153], [7.532, 3.424, 6.643], [5.674, 5.139, 12.076], [3.947, 5.738, 8.882], [5.308, 9.598, 5.77], [4.627, 8.132, 5.419], [0.841, 7.464, 6.522], [4.285, 0.281, 5.353], [5.562, 0.45, 11.161], [3.45, 1.599, 12.322], [2.46, 8.507, 11.123], [9.314, 9.69, 12.564], [4.343, 5.45, 5.666], [0.012, 6.351, 9.18], [6.07, 6.718, 12.32], [7.392, 3.898, 10.338], [3.096, 6.621, 12.789], [1.079, 3.21, 11.805], [3.056, 6.15, 10.161], [5.006, 0.574, 17.627], [1.712, 0.873, 5.288], [1.909, 6.035, 13.695], [4.983, 3.023, 10.658], [4.011, 3.374, 21.578], [9.073, 6.303, 13.219], [0.525, 6.121, 12.906], [9.211, 8.62, 23.532], [10.519, 0.781, 15.176], [10.508, 3.369, 23.16], [2.597, 8.622, 22.06], [5.26, 3.37, 23.162], [6.732, 10.37, 21.77], [3.77, 0.331, 16.007], [2.062, 0.858, 14.968], [9.26, 6.869, 21.575], [9.54, 0.211, 19.412], [9.211, 1.622, 23.532], [10.508, 6.869, 23.16], [10.509, 10.368, 23.161], [7.845, 1.62, 22.057], [9.996, 7.204, 19.567], [2.686, 8.468, 19.949], [3.598, 6.804, 19.392], [3.044, 1.88, 19.831], [9.26, 10.368, 21.575], [3.962, 8.622, 23.536], [6.315, 4.502, 17.135], [8.632, 10.081, 17.846], [3.962, 5.126, 23.536], [2.596, 5.123, 22.061], [6.696, 6.927, 19.213], [6.846, 9.033, 16.034], [1.152, 5.12, 23.583], [3.962, 1.623, 23.535], [9.211, 5.121, 23.533], [1.483, 6.872, 21.772], [10.239, 7.278, 17.636], [9.262, 3.37, 21.574], [6.405, 8.619, 23.58], [10.353, 2.036, 18.961], [6.733, 3.369, 21.772], [1.039, 4.147, 16.704], [5.259, 10.369, 23.162], [2.832, 4.981, 16.221], [4.847, 5.627, 16.11], [6.404, 1.619, 23.583], [8.301, 4.13, 17.469], [1.482, 3.37, 21.773], [1.483, 10.372, 21.772], [7.846, 5.12, 22.057], [8.056, 1.617, 19.953], [2.595, 1.621, 22.061], [8.797, 3.546, 19.351], [8.136, 8.18, 19.827], [7.845, 8.62, 22.057], [5.505, 7.618, 15.714], [2.813, 4.965, 19.998], [2.486, 10.226, 17.487], [4.011, 10.371, 21.577], [5.259, 6.869, 23.161], [6.732, 6.869, 21.77], [4.011, 6.872, 21.576], [7.784, 5.257, 19.96], [5.659, 0.776, 15.054], [1.153, 8.62, 23.584], [3.484, 3.717, 17.739], [5.136, 8.147, 19.035], [4.414, 3.468, 19.473], [5.235, 5.44, 19.104], [10.661, 9.02, 19.675], [1.153, 1.619, 23.584], [10.354, 4.912, 19.446], [6.404, 5.118, 23.582], [3.922, 8.824, 15.725], [0.352, 2.657, 14.269], [5.0, 7.597, 11.419], [9.574, 4.0, 15.65], [5.867, 2.399, 13.023], [10.545, 9.395, 15.755], [1.921, 6.711, 15.178], [7.621, 6.788, 11.907], [9.763, 2.686, 12.63], [2.358, 2.532, 13.671], [9.068, 1.751, 16.074], [2.417, 4.554, 14.172], [5.938, 7.147, 13.878], [7.074, 0.714, 16.823], [1.656, 8.303, 16.759], [1.417, 3.536, 18.801], [3.966, 2.638, 15.043], [2.695, 6.519, 17.662], [8.827, 8.118, 16.189], [3.788, 10.285, 19.233], [6.502, 3.216, 15.57], [6.115, 3.068, 18.528]]}, "notes_on_the_results": {"known_limit": "Where our DFT code holds a lanthanide's 4f shell in the core, it uses pslibrary's PAW files with an added f projector. That projector was set by agreement with VASP, so a repeat in VASP isn't wholly independent. "}, "run_times": ["melt and quench of 2 cells with the learned potential PET-MAD, 64 runs (164 atoms): 2,870 to 5,125 s each on 4 vCPUs (AMD EPYC).", "r²SCAN relaxation in our DFT code, 128 runs (164 atoms): 122 to 1,159 s each on 16 vCPUs (AMD EPYC, Intel Xeon).", "HSE06 single point in our DFT code, 4 runs (164 atoms): 461 to 818 s each on 16 vCPUs (AMD EPYC, Intel Xeon)."]}